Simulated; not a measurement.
{"formula": "CeUO5", "space_group": "C2/c", "property": "refractive index and optical absorption", "method": {"name": "r²SCAN with spin–orbit coupling, by independent particles, with the shift that would give HSE06's gap without the coupling, and without excitons, local fields or phonons", "program": "dft", "known_error": "In our tests it missed 15 measured gaps of compounds of Tl, Pb or Bi by 0.4 eV on average, mostly too low, and eight refractive indices were 4% too high."}, "notes": ["Each transition is smeared by 0.1 eV, which limits how well an onset is placed.", "The remaining notes are on the crystal's structure and ground state.", "Where empty 5f levels set the gap, that in r²SCAN can be far narrower than a hybrid functional's, and we haven't tested it against measurement.", "With spin–orbit coupling a gap in r²SCAN is usually too narrow, so it needn't be nearer the real one than the gap without."], "structure": {"cell": {"a": 9.242, "b": 6.705, "c": 8.06, "beta": 115.82}, "sites": [["Ce", "4e", 0, 0.4642, 0.25], ["U", "4a", 0, 0, 0], ["O", "4e", 0, 0.1136, 0.25], ["O", "8f", 0.0091, 0.3015, 0.9612], ["O", "8f", 0.2402, 0.0187, 0.6249]], "relaxed_in": "r²SCAN", "starting_structure": "a calculated one, made by putting other elements into a structure from the Materials Project or the Crystallography Open Database and relaxing it with the learned potential PET-OMat"}, "values": {"refractive_index_at_long_wavelengths": 2.2, "electronic_permittivity": 4.86, "refractive_index_at_589_nm": 2.31, "refractive_index_at_589_nm_by_polarisation": {"along c": 2.16, "along b": 2.31, "perpendicular to the bc plane": 2.45}, "birefringence_at_long_wavelengths": 0.258, "birefringence_at_589_nm": 0.289, "abbe_number": 14, "onset_of_direct_absorption_at_1_per_μm_eV": 3.29, "onset_above_band_gap_eV": 0.48, "onset_of_direct_absorption_at_10_per_μm_eV": 3.7, "direct_absorption_at_589_nm_per_μm": 0, "efficiency_of_an_ideal_solar_cell_0.5_μm_thick_by_direct_absorption_percent": 2.1}, "ground_state": {"method": "r²SCAN", "program": "dft", "energy_above_hull_meV_per_atom": 47, "magnetic_order": "none"}, "notes_on_the_results": {"notes": ["Every transition is moved up by 1.56 eV, which without the coupling would make the least direct gap 3.34 eV, as in HSE06. The coupling narrows r²SCAN's least direct gap by 0.28 eV, to 1.50 eV, which the shift makes 3.06 eV. It narrows r²SCAN's band gap by 0.35 eV, and the same change turns the 3.17 eV in HSE06 into 2.81 eV.", "Some polarisation reaches 1 per μm at 3.27 eV, and at 3.36 eV all of them do, a spread of 0.09 eV. The first polarisation lies along b and the last perpendicular to the bc plane, 90° apart.", "Up to 10 eV, the mean ε₂, smoothed by 0.1 eV, has peaks of 5.9 at 4.6 eV, 4.5 at 6.9 eV and 4.9 at 8.2 eV.", "Sunlight (AM1.5G) offers 3.0 mA/cm² above the band gap of 2.81 eV, of which a film 500 nm thick on a mirror, with no reflection at its front, absorbs 0.9 by direct transitions. With only the radiative loss of a perfect absorber with that gap, a film's efficiency would be 2.1%. That is as uncertain as the absorption near the edge.", "Without the coupling, by the same functional and shift, absorption would reach 1 per μm at 3.58 eV, which is 0.41 eV above its band gap of 3.17 eV; the spread between polarisations would be 0.15 eV; the index at 589 nm would be 2.31; the Abbe number would be 15.1; a film's efficiency would be 1.0%.", "With an empty 5f shell, the real absorption can begin far under HSE06's gap. UO₃'s begins about 1 eV under it (Wei et al., Chem. Sci. 16, 6744, 2025), and uranyl salts absorb from 2.5 eV (Skrodzki et al., Sci. Rep. 8, 11629, 2018), though our HSE06 gives UO₂F₂ a gap of 5.0 eV. The shift exceeds the unshifted direct gap with the coupling, so the strength of the absorption near the edge is uncertain. r²SCAN misplaces the f levels of Ce and uranium, so the transitions from or to them are unreliable."]}, "run_times": {"this_property": ["r²SCAN single point (14 atoms, 48 k-points): 9 s on 4 vCPUs (Intel Xeon).", "HSE06 single point with band energies (14 atoms, 48 k-points, bands at 3 k-points): 75 s on 16 vCPUs (Intel Xeon).", "r²SCAN+SOC single point with band energies (14 atoms, 48 k-points, with a search for the band edges over many further k-points): 14 s on 16 vCPUs (Intel Xeon).", "r²SCAN+SOC single point with independent-particle optics (14 atoms, 75 k-points, 2,025-point k-mesh for the optics, 190 empty bands): 43 min on 32 vCPUs (Intel Xeon).", "r²SCAN single point with independent-particle optics (14 atoms, 75 k-points, 2,025-point k-mesh for the optics, 151 bands): 49 s on 16 vCPUs (AMD EPYC).", "r²SCAN single point with independent-particle optics (14 atoms, 75 k-points, 151 bands, k·p interpolation between the k-points): 85 s on 4 vCPUs (Intel Xeon).", "Together these used 23 vCPU-hours."]}}